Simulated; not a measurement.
{"formula": "Ni6Rh2Pt", "space_group": "C2/m", "property": "band gap", "method": {"name": "HSE06, without phonons or spin–orbit coupling", "program": "dft", "known_error": "In our tests HSE06 closed several narrow gaps, of up to 0.3 eV, and an optical one of 0.75 eV. A zero can also be false where the real crystal has a lower symmetry."}, "notes": ["The remaining notes are on the crystal's structure and ground state.", "The magnetic orders were compared without spin–orbit coupling, which is strong on Rh, and can change which is lowest.", "r²SCAN can give a metal moments that are too large, or that the real one lacks, and can choose the wrong order."], "values": {"band_gap_eV": 0.0}, "structure": {"cell": {"a": 8.052, "b": 3.66, "c": 7.684, "beta": 107.53}, "sites": [["Ni", "4i", 0.0038, 0, 0.3416], ["Ni", "4i", 0.3361, 0, 0.1177], ["Ni", "4i", 0.3384, 0, 0.4482], ["Rh", "4i", 0.3234, 0, 0.7647], ["Pt", "2a", 0, 0, 0]], "relaxed_in": "r²SCAN", "starting_structure": "a calculated one from the Alexandria database"}, "ground_state": {"method": "r²SCAN", "program": "dft", "energy_above_hull_meV_per_atom": 20, "band_gap_eV": 0.0, "band_gap_with_spin_orbit_eV": 0.0, "magnetic_order": "ferromagnetic"}, "notes_on_the_results": {"notes": ["Neither spin has a gap at the Fermi level in HSE06."]}, "run_times": {"this_property": ["HSE06 single point with band energies (9 atoms, 144 k-points, bands at 15 k-points, spin-polarised): 75 s on 16 vCPUs (AMD EPYC).", "HSE06 single point (9 atoms, 144 k-points, spin-polarised): 45 s on 16 vCPUs (AMD EPYC).", "Together these used 32 vCPU-minutes."]}}